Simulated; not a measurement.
{"formula": "CuCoOS", "space_group": "P2_1/m", "property": "electronic permittivity and Born charges", "method": {"name": "HSE06 perturbation theory, with the ions held, on the structure from r²SCAN, in its magnetic order", "program": "dft", "known_error": "In our tests of HSE06 on 15 magnetic insulators, beside four in which it gave no value or didn't finish, the electronic permittivity was typically 6% from the measured one, and no crystal's mean error was much over 10%, except in two compounds of Eu, whose values were 20 and 51% too high."}, "notes": ["HSE06, or a U, can also open a gap in a crystal that is really a metal, and an insulator's response then doesn't apply to it.", "The indices and the reflectance, at normal incidence, hold well below the gap and above the vibrations, and the polarisability is by Clausius and Mossotti's relation. A single permittivity is a mean over directions, and the single index and the reflectance follow from the mean electronic permittivity. The principal indices are listed lowest first, and the birefringence is their spread.", "Tensors have x along a and y in the plane of a and b, and a Born tensor is that of the atom at its site's listed position, with a row for each direction of the field.", "The structure's stability wasn't tested in HSE06.", "The remaining notes are on the crystal's structure and ground state.", "Without a U, r²SCAN can turn an insulating sulfide or selenide with moments into a metal, as r²SCAN did GaV₄S₈ in our tests, though most such metals had no gap in HSE06 either.", "r²SCAN can give a metal moments that are too large, or that the real one lacks, and can choose the wrong order."], "caution": "Some of these results are doubtful; see the notes after them.", "structure": {"cell": {"a": 3.708, "b": 3.568, "c": 8.789, "beta": 90.17}, "sites": [["Cu", "2e", 0.245, 0.25, 0.4366], ["Co", "2e", 0.1246, 0.25, 0.9027], ["O", "2e", 0.7469, 0.25, 0.4822], ["S", "2e", 0.2835, 0.25, 0.1522]], "relaxed_in": "r²SCAN", "starting_structure": "a calculated one from the Open Quantum Materials Database"}, "values": {"electronic_permittivity": 8.86, "refractive_index": 2.98, "principal_refractive_indices": [2.6, 2.906, 3.374], "birefringence": 0.774, "reflectance_below_the_gap": 0.247, "electronic_polarisability_Å3_per_formula_unit": 10.0, "electronic_permittivity_tensor": [[7.76, 0, 0.83], [0, 11.4, 0], [0.83, 0, 7.45]], "born_charges_e": [{"site": "Cu", "mean": 1.99, "tensor": [[2.34, 0, -0.05], [0, 2.41, 0], [0.03, 0, 1.23]]}, {"site": "Co", "mean": 2.28, "tensor": [[2.4, 0, 0.05], [0, 3.45, 0], [0.21, 0, 0.98]]}, {"site": "O", "mean": -2.14, "tensor": [[-2.46, 0, -0.06], [0, -2.44, 0], [-0.06, 0, -1.53]]}, {"site": "S", "mean": -2.13, "tensor": [[-2.28, 0, 0.05], [0, -3.43, 0], [-0.18, 0, -0.68]]}]}, "ground_state": {"method": "r²SCAN", "program": "dft", "energy_above_hull_meV_per_atom": 468, "magnetic_order": "antiferromagnetic"}, "notes_on_the_results": {"notes": ["Those differ slightly, which adds to the error of any difference between the runs, and can by itself fail a check.", "The field's first k-mesh was too coarse, so HSE06's response is from a finer one.", "The crystal has no gap in r²SCAN, and a separate run found one of 0.16 eV in HSE06.", "Where the gap without exact exchange is narrow or closed, as it is here, HSE06's electronic permittivity can be far off.", "The remaining notes are on the crystal's structure and ground state.", "The crystal's relaxation began in space group P4/nmm with 8 atoms in the primitive cell, and didn't keep that symmetry."]}, "run_times": {"this_property": ["HSE06 single point (16 atoms, 36 k-points, spin-polarised): 2.0 min on 16 vCPUs (Intel Xeon).", "HSE06 DFPT permittivity and Born charges with their ground state (16 atoms, 36 k-points, spin-polarised): 2.0 h on 32 vCPUs (Intel Xeon).", "PBEsol+U single point, 4 runs (16 atoms, spin-polarised): from 26 s (24 k-points, light settings) to 58 s (48 k-points) on 4 vCPUs (Intel Xeon), summing to 2.4 min.", "PBEsol+U single point (16 atoms, 400 k-points, spin-polarised): 32 s on 16 vCPUs (Intel Xeon).", "PBEsol+U search for the lowest filling of the orbitals, 2 runs (16 atoms, 12 k-points, spin-polarised, light settings): 36 to 81 s each on 4 vCPUs (Intel Xeon).", "PBEsol+U single point with band energies (16 atoms, 400 k-points, bands at 284 k-points, spin-polarised): 45 s on 16 vCPUs (Intel Xeon).", "HSE06 DFPT permittivity and Born charges with their ground state (16 atoms, 150 k-points, further k-points of its own for the field's response, spin-polarised): 82 min on 32 vCPUs (Intel Xeon).", "Together these used 109 vCPU-hours."]}}